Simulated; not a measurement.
{"defect": "interstitial F", "place": "10.7 Å from the electrode's outer plane at interface 1, in the monoclinic HfO₂", "stack": "monoclinic HfO₂(010) between TiN(001) electrodes with 3.7 more O per nm²", "series": ["Interstitial F, in a stack of monoclinic HfO₂(010) between TiN(001) electrodes with 3.7 more O per nm², by its depth", "Interstitials in the middle of the oxide, in a stack of monoclinic HfO₂(010) between TiN(001) electrodes with 3.7 more O per nm², by the element", "Interstitial F in the middle of the oxide, for monoclinic HfO₂ between electrodes, by the electrode"], "model": "The clean cell has 296 atoms and an area of 107 Å², with sides of 10.6 and 10.7 Å. It repeats the electrode and the oxide with no vacuum, so it's a shorted capacitor with two interfaces, whose outer planes of metal are 21.8 Å apart. The electrode is 5 atomic planes of rock-salt TiN(001). It's strained by +2.5% and −3.0% in the plane, to fit the oxide, which has r²SCAN's lattice. The oxide has 4 O atoms beyond its formula for each interface. From interface 1 to 2, its planes of 8 cations have 12, 16, 16, 16, 16, 16, 16 and 12 O atoms before, between and after them. The learned potential PET-MAD annealed its faces from 2200 K, with springs that kept the electrode whole and the layers from mixing. r²SCAN took the lowest of 3 such stacks, tried 14 local disturbances on it (none of the last round lowered it by over 0.06 eV), and relaxed its atoms and period. It is one model, and a real interface has many structures. ", "method": "Plane-wave PAW DFT, with waves that fade out about a cutoff of 510 eV and end at 561, a shifted 2×2×1 k-mesh and 0.2 eV of Gaussian smearing, extrapolated to none. The meta-GGA r²SCAN and the screened hybrid HSE06 each relaxed all the atoms, and the meta-GGA LAK is a single point on r²SCAN's structures. Each functional's last run had a search for lower electronic states, and a free spin unless a note says otherwise. A hybrid gives the oxide the widest gap of these, and is the least suited to the metal. The learned potential PET-MAD relaxed 29 starts at this site. r²SCAN relaxed 3 of the resulting forms, and then the lowest with its ions moved as for a higher and a lower charge. HSE06 began from r²SCAN's lowest, from any near rival of another charge, and with those moves if a level lay near the Fermi level. Before r²SCAN's lowest form was chosen, another learned potential relaxed 64 distortions of the best so far, and r²SCAN relaxed 2 of the new forms that it gave. The lattice is the clean stack's. Every formation energy includes r²SCAN's step to a 4×4×1 mesh, which is −0.00 eV. The oxide's band edges are its bulk's in the same functional, lined up by the potential at its inner atoms. The cell is neutral, so any charge on the defect comes from the electrodes, whose Fermi level sets it. Every value is for this cell's 9.4 × 10¹³ defects per cm², with no correction to a lone defect. Inside the oxide that density favours smaller charges, lowers a positive defect's levels and raises a negative one's. No value has vibrations or temperature.", "known_errors": "Against 10 measured barriers for electrons, in stacks with stoichiometric interfaces, HSE06 was 1.34 eV off on average (42% of their size), mostly too low. That failed our check, as it did no better between like cases than predicting no change. Against 8 measured barriers for electrons, in stacks with oxidised interfaces, HSE06 was 0.80 eV off on average (25% of their size), mostly too low. That failed our check, as it did no better between like cases than predicting no change. A defect's shift of the barrier had the measured sign in 9 of 9 cases in HSE06, as a median over sites, though 7 of those medians were under 0.1 eV. No formation energy or size of a shift was checked. Where this model's barriers differ from a real gate's, a defect inside the oxide can take another charge there, and its energy differs by about its charge times that. In r²SCAN, doubling the cell's area (at one k-point) lowered the formation energies of charged defects inside the oxide by 0.07 to 0.21 eV in HfO₂ (four cases, averaging 3.5% of their mean size) and by 0.4 to 0.5 eV in SiO₂ (three, 23%). It moved two in amorphous Al₂O₃ by −0.1 and +0.7 eV, the second of which had rebuilt the small cell's glass, and two at an interface by up to 0.06 eV. A harder search, from other random starts, agreed within 0.02 eV in 22 of 23 sampled cases, and lowered one O vacancy in a glass by 1.4 eV (23%). Both used only PET-MAD. Further starts from another learned potential lowered 5 of 50 cases by over 0.1 eV, by a median of 0.4 eV (19%) and up to 4.8, and the method says whether this case had those. No search annealed, so a lower form can still be missed, above all in a glass.", "notes": ["Only places within 3 to 4 Å of one void were tried."], "conventions": "A formation energy exchanges atoms with F₂ molecules. Edges and peaks count from the Fermi level, and the near atoms' places from the defect, with z rising through the oxide from interface 1 to 2. The barrier runs from the Fermi level to the oxide's conduction edge, and HSE06's is for its own relaxed stack. The bands' shift fades towards a far electrode because the two are shorted. A peak is one in the density of Kohn–Sham states on the oxide's atoms near the defect, between −5 and +2.8 eV, and isn't a charge transition level. An orbital of both spins that lay wholly on those atoms would count as two states. The defect's charge state counts from the clean site, and is inferred from the count of electrons, the spin and the electrode's gain of Bader electrons, where those agree. Other charge states are given if they were found within 0.7 eV in r²SCAN, or 0.35 in HSE06. The electrode's gain is a tenth to four fifths of the charge, since the oxide's polarisation offsets part of it, and its outer layer can take part.", "formation_energy_eV": {"HSE06": -2.06, "LAK": -2.28, "r²SCAN": -2.22}, "inferred_charge_state": {"HSE06": "−1", "LAK": "−1", "r²SCAN": "−1"}, "electron_barrier_of_the_clean_interface_eV": {"HSE06": 1.87, "LAK": 1.81, "r²SCAN": 1.71}, "agreement_of_the_functionals": {"formation_energy": "the same sign in all, with a spread of 0.22 eV, or 10% of its mean size"}, "relaxed_structure": {"HSE06": {"bonds_angstrom": {"F297": {"Hf201": 2.16, "Hf182": 2.28, "Hf206": 2.47}}, "largest_move_of_a_host_atom_angstrom": {"within 5 Å": 0.63, "beyond": 0.1}, "near_atoms_angstrom": {"F297": [0.0, 0.0, 0.0], "Hf201": [2.08, -0.61, -0.07], "O198": [-1.82, 0.65, -1.19], "Hf182": [-0.47, -0.54, -2.16], "O186": [1.42, 0.34, -1.79], "O213": [0.93, -1.6, 1.48], "O222": [-0.52, 1.2, 2.02], "Hf206": [-1.35, 2.04, 0.33], "O195": [0.74, -2.09, -1.15], "O209": [2.18, 1.09, 1.08], "O218": [-1.75, -1.51, 1.5], "Hf208": [-0.51, -2.89, 0.38], "O192": [-1.9, -1.97, -1.15], "Hf230": [-0.47, -0.62, 2.96], "O194": [-0.08, 2.98, -1.12], "Hf202": [-3.17, -0.63, -0.12], "O210": [-3.05, 1.03, 1.07]}}, "r²SCAN": {"bonds_angstrom": {"F297": {"Hf201": 2.18, "Hf182": 2.27, "Hf206": 2.45}}, "largest_move_of_a_host_atom_angstrom": {"within 5 Å": 0.66, "beyond": 0.1}}}, "other_minima_without_the_electronic_search": {"r²SCAN": [{"eV_higher": 0.5, "bonded_to": "four Hf"}, {"eV_higher": 0.54, "bonded_to": "three Hf"}]}, "electrons": {"HSE06": {"oxide_edges_nearest_the_defect_in_the_clean_stack_eV": {"valence": -3.81, "conduction": 1.87}, "those_edges_as_the_layer_of_defects_shifts_them_eV": {"valence": -3.46, "conduction": 2.22}, "peaks_that_it_adds_in_that_gap": "none found", "bader_electrons_gained_by_the_electrode": -0.44, "bader_charges": {"F297": -0.82, "Hf201": 2.79, "Hf182": 2.78, "Hf206": 2.79}, "their_changes_from_the_clean_stack": {"Hf201": 0.02, "Hf182": 0.01, "Hf206": 0.02}, "spin_on_the_near_atoms_muB": 0.0, "shift_of_the_oxide's_bands_eV_by_distance_from_that_interface": {"4 Å": 0.13, "7 Å": 0.29, "11 Å": 0.34, "15 Å": 0.24, "18 Å": 0.12}}, "LAK": {"oxide_edges_nearest_the_defect_in_the_clean_stack_eV": {"valence": -2.99, "conduction": 1.81}, "those_edges_as_the_layer_of_defects_shifts_them_eV": {"valence": -2.7, "conduction": 2.11}, "peaks_that_it_adds_in_that_gap": "none found", "bader_electrons_gained_by_the_electrode": -0.46, "bader_charges": {"F297": -0.82, "Hf201": 2.8, "Hf182": 2.79, "Hf206": 2.79}, "their_changes_from_the_clean_stack": {"Hf201": 0.02, "Hf182": 0.01, "Hf206": 0.01}, "spin_on_the_near_atoms_muB": 0.0, "shift_of_the_oxide's_bands_eV_by_distance_from_that_interface": {"4 Å": 0.09, "7 Å": 0.24, "11 Å": 0.28, "15 Å": 0.18, "18 Å": 0.07}}, "r²SCAN": {"oxide_edges_nearest_the_defect_in_the_clean_stack_eV": {"valence": -2.87, "conduction": 1.71}, "those_edges_as_the_layer_of_defects_shifts_them_eV": {"valence": -2.59, "conduction": 1.99}, "peaks_that_it_adds_in_that_gap": "none found", "bader_electrons_gained_by_the_electrode": -0.44, "bader_charges": {"F297": -0.81, "Hf201": 2.75, "Hf182": 2.74, "Hf206": 2.75}, "their_changes_from_the_clean_stack": {"Hf201": 0.02, "Hf182": 0.01, "Hf206": 0.02}, "spin_on_the_near_atoms_muB": 0.0, "shift_of_the_oxide's_bands_eV_by_distance_from_that_interface": {"4 Å": 0.09, "7 Å": 0.24, "11 Å": 0.27, "15 Å": 0.18, "18 Å": 0.07}}}, "run_times": ["search of the defect's forms with the learned potential PET-MAD (297 atoms): 380 s on 16 vCPUs (AMD EPYC).", "relaxation with r²SCAN (296 atoms): 136 s on 16 vCPUs (AMD EPYC).", "single point with r²SCAN, 2 runs (296 atoms): 256 to 672 s each on 32 vCPUs (AMD EPYC).", "relaxation with r²SCAN, 5 runs (297 atoms): 488 to 1,021 s each on 32 vCPUs (AMD EPYC, AMD EPYC 9755).", "relaxations with a learned potential, and not DFT (297 atoms): 10 s on one shared H100.", "relaxation with r²SCAN, 2 runs (297 atoms): 22 to 45 s each on one H100.", "single point with r²SCAN, 2 runs (297 atoms): 20 to 54 s each on one H100.", "single point with HSE06, 2 runs (296 to 297 atoms): 221 to 247 s each on one H100.", "relaxation with HSE06, 2 runs (296 to 297 atoms): 43 to 54 s each on one H100.", "single point with HSE06 (296 atoms): 195 s on one H200.", "single point with LAK (296 atoms): 731 s on 32 vCPUs (AMD EPYC).", "single point with LAK (297 atoms): 56 s on one H100."]}